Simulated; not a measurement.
{"material": "amorphous SiO₂/largely crystalline HfO₂ with an oxide layer of 75% Sr and 25% Zr", "family": "dipole layers between amorphous silica and largely crystalline hafnia", "design": {"dopant": "Sr", "codopant": "Zr", "share": 25}, "added_cations_1e14_per_cm2": {"Sr": 5.44, "Zr": 1.81}, "method": "Learned potentials made this structure. NEP89 quenched the two films, and PET-MAD relaxed them, and then, with every mass set to 25 u, melted the middle of the stack at 5000 K, held it at 3200 K for 4.5 ps, cooled it to 1400 K in 9 ps and then to 100 K, and relaxed it. r²SCAN at 500 eV (PAW, Γ point, dipole correction) then relaxed it for up to 12 steps, towards 0.12 eV/Å. Atoms tagged 0 stayed where the potentials put them, and those tagged 2 moved as one body. The undoped stacks' and crystalline oxides' values were calculated beforehand in the DFT code, with the same PAW files. A threshold shift is the vacuum step of a blank, which is the same stack with a layer of HfO₂, less this stack's.", "check_against_measurements": "This method missed its check: for six elements, differences between mean shifts were 0.32 V off, where 0.25 was allowed and predicting no change gives 0.44. That supports a large change's direction, and not its size. The other quantities are unchecked. Measured with Sr alone, in other stacks: the most negative of five caps of unknown dose (Kirsch et al., Applied Physics Letters, 2008), whose shifts were 0.25 to 0.6 V in size (Sivasubramani et al., VLSI Symposium 2007). No measured shift was compared for Zr.", "limits": "There is no silicon channel, gate metal or fixed charge, and the layer was put at the interface by hand. The potentials have no explicit long-range electrostatics. PET-MAD's energies favour large dipoles more than r²SCAN's do, so it probably exaggerates differences between layers. The slab's free faces can set its gap. The melt's height is fixed by an assumed volume for each oxide, which the added thickness mostly repeats.", "note": "This is one small glass. Its step scatters from glass to glass by 0.6 to 1.2 V, depending on the layer, so only the mean of many is a prediction. A state's shares are as the DFT code divides it among the atoms, and another division would give other shares.", "zero_of_the_shifts": "The blank only adds HfO₂ to HfO₂, which should shift nothing, yet its vacuum step lies 0.26 ± 0.05 V from that of the stack with no layer, for an unknown cause. So the zero of these shifts is unsure by about that much, and those from the blank were mostly more negative than the measured ones.", "threshold_shift_of_all_cells_V": {"mean": -1.057, "standard_error": 0.075, "cells": 128, "mean_from_the_stack_with_no_layer": -0.793}, "r2SCAN": {"vacuum_step_hafnia_less_silica_eV": -2.129, "slab_gap_eV": 3.687, "highest_filled_state_shares": {"O": 0.93, "Si": 0.01, "Hf": 0.02, "Sr": 0.03, "Zr": 0.0}, "lowest_empty_state_shares": {"O": 0.39, "Si": 0.0, "Hf": 0.6, "Sr": 0.0, "Zr": 0.0}, "threshold_shift_V": 0.536, "largest_force_left_eV_per_angstrom": 0.316, "dopants": {"Sr": {"effective_coordination_number": 4.61, "oxygen_bond_angstrom": 2.531, "share_of_its_oxygens_on_Si": 0.36, "share_of_its_oxygens_on_Hf": 0.77}, "Zr": {"effective_coordination_number": 5.9, "oxygen_bond_angstrom": 2.099, "share_of_its_oxygens_on_Si": 0.23, "share_of_its_oxygens_on_Hf": 1.0}}, "Si_O_Si_bridges": 43, "oxygens_on_one_Si": 11, "O_O_bonds": 0}, "structure_from_the_learned_potentials": {"cell_angstrom": [10.5, 10.5, 29.0], "elements": "O O O Si O Si O Si O O O Si Si O Si O Si O O Si O O O Si Si O O O Si Si O Si O Si O Si O Si O Si O O Si O Si O O O O Si O O O O O O O O O O Si O Si O Si O O O O O Si O O O O O Hf O Hf Hf Hf Hf O O O O Hf O O Hf O O Hf O O Hf O O Hf O O O Hf O O O O Hf O Hf Hf O O O Hf O Hf O Hf O Hf O O Hf O O O O O O O O O O Hf Hf O Hf O Hf O O Hf O Sr O Sr O Sr O O O O Sr Sr Zr O Sr O O O Zr", "tags": "000101100101110000010110110111000110101010011011010010101100001101010001111121112211212122222212221121112121221222111212111222212112112122122112111111111111111111", "positions_angstrom": [[5.747, 2.725, 7.561], [1.735, 3.892, 5.592], [0.318, 4.396, 7.739], [6.206, 3.155, 9.054], [6.294, 5.914, 7.421], [7.228, 6.52, 16.737], [4.473, 5.706, 11.789], [0.259, 4.372, 6.111], [9.318, 0.576, 5.331], [0.843, 1.917, 11.606], [5.131, 6.697, 5.325], [9.639, 8.736, 11.369], [0.524, 4.99, 9.244], [1.254, 4.267, 12.509], [8.843, 1.992, 5.991], [10.344, 5.91, 5.708], [7.461, 5.685, 8.523], [9.013, 8.357, 5.97], [1.593, 8.544, 7.695], [6.76, 7.983, 10.523], [6.5, 4.325, 5.37], [5.594, 8.847, 9.764], [9.836, 10.245, 12.079], [5.953, 2.95, 5.972], [1.487, 7.98, 9.232], [6.22, 7.677, 12.045], [3.918, 0.04, 8.557], [1.584, 3.869, 9.852], [1.75, 3.314, 11.332], [4.211, 8.933, 8.91], [9.634, 3.344, 5.501], [9.035, 6.769, 6.172], [1.346, 0.962, 8.363], [4.714, 4.12, 11.403], [6.069, 3.472, 12.11], [6.416, 5.857, 5.792], [0.309, 8.547, 10.222], [2.049, 9.017, 6.212], [6.597, 1.938, 10.067], [10.226, 0.905, 8.394], [7.044, 6.552, 9.828], [4.352, 7.884, 7.664], [3.193, 3.701, 6.32], [1.398, 6.387, 9.125], [4.898, 6.978, 12.765], [0.735, 9.336, 5.355], [2.943, 8.481, 9.86], [5.317, 6.491, 14.24], [9.304, 1.963, 7.56], [6.824, 2.011, 11.708], [8.743, 6.346, 7.745], [9.842, 10.011, 7.667], [9.802, 5.157, 10.23], [4.4, 3.028, 5.407], [8.151, 8.802, 10.646], [3.531, 5.275, 6.801], [5.042, 4.037, 9.797], [3.397, 3.053, 11.543], [7.236, 1.981, 5.656], [2.794, 10.474, 6.32], [9.833, 9.723, 6.067], [7.792, 6.409, 5.217], [9.836, 1.245, 11.428], [8.515, 2.106, 11.97], [3.943, 6.858, 6.428], [9.644, 1.02, 9.863], [7.516, 4.09, 8.84], [3.963, 8.293, 13.25], [2.828, 7.73, 5.614], [3.059, 2.506, 7.442], [2.815, 0.906, 7.672], [6.095, 0.845, 12.508], [0.116, 4.435, 14.933], [2.92, 6.692, 15.731], [2.308, 8.012, 20.101], [3.965, 2.612, 18.199], [0.52, 5.552, 23.352], [5.556, 3.648, 16.294], [1.87, 3.529, 14.406], [0.496, 1.706, 19.635], [2.271, 8.217, 22.248], [7.519, 5.553, 23.352], [9.327, 5.478, 19.677], [9.606, 0.419, 18.992], [7.52, 6.805, 21.769], [0.734, 2.75, 18.006], [9.269, 8.216, 22.251], [5.802, 7.898, 20.004], [7.518, 4.081, 21.965], [5.766, 2.965, 22.255], [0.518, 9.331, 21.965], [9.268, 4.405, 23.78], [7.521, 0.3, 23.358], [7.517, 1.554, 21.777], [7.246, 10.143, 18.704], [0.519, 0.3, 23.359], [5.774, 9.653, 23.78], [2.269, 4.403, 23.782], [2.24, 4.126, 18.263], [9.256, 2.652, 20.191], [7.522, 9.334, 21.961], [5.614, 9.488, 16.061], [5.766, 8.919, 18.046], [5.775, 2.34, 20.047], [5.764, 1.597, 23.731], [5.856, 5.26, 19.877], [2.268, 6.845, 23.72], [0.522, 6.616, 19.576], [5.769, 6.848, 23.722], [4.018, 5.553, 23.351], [4.13, 8.174, 15.37], [4.016, 4.08, 21.962], [9.267, 9.652, 23.783], [9.271, 1.595, 23.731], [9.145, 9.161, 18.158], [9.205, 8.009, 20.053], [5.776, 3.79, 18.307], [2.267, 1.593, 23.733], [7.714, 1.437, 19.582], [5.767, 4.407, 23.777], [3.848, 1.392, 19.713], [3.964, 7.855, 18.136], [2.033, 0.33, 19.346], [2.267, 2.962, 22.257], [0.519, 6.804, 21.767], [4.02, 6.805, 21.767], [2.272, 9.651, 23.778], [7.626, 7.66, 17.942], [9.272, 6.846, 23.724], [7.441, 2.591, 18.06], [0.553, 8.222, 18.123], [0.519, 1.553, 21.775], [2.285, 2.784, 20.142], [2.284, 5.48, 19.861], [9.267, 2.965, 22.256], [4.094, 6.481, 19.656], [4.016, 1.554, 21.775], [5.772, 8.217, 22.248], [7.31, 5.252, 17.762], [4.021, 0.3, 23.358], [4.024, 9.333, 21.964], [4.103, 5.162, 18.025], [7.616, 6.408, 19.725], [0.519, 4.08, 21.965], [9.376, 3.978, 17.056], [2.563, 1.663, 14.236], [0.467, 6.919, 15.816], [2.81, 9.459, 16.268], [4.138, 1.367, 16.093], [9.569, 7.701, 12.599], [2.634, 3.863, 16.268], [9.236, 9.165, 16.241], [8.268, 6.507, 15.547], [9.495, 5.178, 12.574], [3.672, 0.485, 12.422], [2.421, 9.149, 18.286], [5.675, 6.948, 16.57], [7.891, 8.758, 14.306], [3.61, 4.382, 13.99], [0.773, 5.527, 17.823], [4.437, 10.367, 18.562], [4.297, 5.091, 15.665]]}, "structure_after_r2SCAN": {"cell_angstrom": [10.5, 10.5, 29.0], "elements": "O O O Si O Si O Si O O O Si Si O Si O Si O O Si O O O Si Si O O O Si Si O Si O Si O Si O Si O Si O O Si O Si O O O O Si O O O O O O O O O O Si O Si O Si O O O O O Si O O O O O Hf O Hf Hf Hf Hf O O O O Hf O O Hf O O Hf O O Hf O O Hf O O O Hf O O O O Hf O Hf Hf O O O Hf O Hf O Hf O Hf O O Hf O O O O O O O O O O Hf Hf O Hf O Hf O O Hf O Sr O Sr O Sr O O O O Sr Sr Zr O Sr O O O Zr", "tags": "000101100101110000010110110111000110101010011011010010101100001101010001111121112211212122222212221121112121221222111212111222212112112122122112111111111111111111", "positions_angstrom": [[5.747, 2.725, 7.561], [1.735, 3.892, 5.592], [0.318, 4.396, 7.739], [6.208, 3.127, 9.096], [6.294, 5.914, 7.421], [8.172, 5.922, 16.267], [4.647, 5.744, 11.57], [0.259, 4.372, 6.111], [9.318, 0.576, 5.331], [0.834, 1.98, 11.626], [5.131, 6.697, 5.325], [9.743, 8.731, 11.215], [0.594, 4.964, 9.226], [1.556, 4.335, 12.401], [8.843, 1.992, 5.991], [10.344, 5.91, 5.708], [7.461, 5.685, 8.523], [9.013, 8.357, 5.97], [1.593, 8.544, 7.695], [6.906, 8.088, 10.366], [6.5, 4.325, 5.37], [5.706, 8.953, 9.644], [9.926, 10.18, 12.062], [5.953, 2.95, 5.972], [1.592, 7.962, 9.212], [6.394, 7.846, 11.877], [3.918, 0.04, 8.557], [1.659, 3.812, 9.746], [1.845, 3.285, 11.227], [4.28, 8.95, 8.866], [9.634, 3.344, 5.501], [9.035, 6.769, 6.172], [1.346, 0.962, 8.363], [4.787, 4.043, 11.643], [6.344, 3.482, 12.064], [6.416, 5.857, 5.792], [0.464, 8.646, 10.15], [2.049, 9.017, 6.212], [6.691, 1.866, 10.046], [10.226, 0.905, 8.394], [7.095, 6.607, 9.783], [4.352, 7.884, 7.664], [3.193, 3.701, 6.32], [1.46, 6.374, 9.139], [5.221, 6.909, 12.531], [0.735, 9.336, 5.355], [3.052, 8.468, 9.856], [5.936, 6.251, 13.827], [9.304, 1.963, 7.56], [6.916, 1.985, 11.688], [8.743, 6.346, 7.745], [9.842, 10.011, 7.667], [9.891, 5.08, 10.234], [4.4, 3.028, 5.407], [8.309, 8.879, 10.42], [3.531, 5.275, 6.801], [5.059, 3.886, 9.942], [3.421, 2.83, 11.484], [7.236, 1.981, 5.656], [2.794, 10.474, 6.32], [9.833, 9.723, 6.067], [7.792, 6.409, 5.217], [9.895, 1.205, 11.435], [8.584, 2.011, 12.005], [3.943, 6.858, 6.428], [9.688, 0.988, 9.875], [7.516, 4.09, 8.84], [4.29, 8.066, 13.263], [2.828, 7.73, 5.614], [3.059, 2.506, 7.442], [2.815, 0.906, 7.672], [6.117, 0.873, 12.532], [0.915, 3.834, 14.876], [3.778, 6.15, 15.491], [3.368, 7.329, 19.696], [5.014, 1.96, 17.636], [1.56, 4.882, 22.916], [6.494, 3.211, 15.715], [2.528, 3.141, 13.976], [1.548, 1.089, 19.204], [3.311, 7.547, 21.811], [8.559, 4.883, 22.916], [10.328, 4.829, 19.227], [10.641, -0.16, 18.531], [8.561, 6.135, 21.332], [1.855, 2.061, 17.546], [10.309, 7.546, 21.814], [6.827, 7.231, 19.592], [8.558, 3.411, 21.528], [6.807, 2.295, 21.818], [1.559, 8.661, 21.528], [10.308, 3.735, 23.343], [8.561, -0.37, 22.922], [8.557, 0.884, 21.34], [8.293, 9.521, 18.397], [1.56, -0.37, 22.922], [6.814, 8.983, 23.343], [3.31, 3.733, 23.345], [3.268, 3.518, 17.763], [10.285, 2.051, 19.722], [8.562, 8.664, 21.525], [6.595, 8.886, 15.8], [6.78, 8.354, 17.765], [6.799, 1.77, 19.613], [6.804, 0.927, 23.294], [6.871, 4.621, 19.356], [3.308, 6.175, 23.283], [1.547, 5.956, 19.157], [6.809, 6.178, 23.286], [5.058, 4.883, 22.914], [4.937, 7.718, 15.231], [5.056, 3.41, 21.526], [10.307, 8.982, 23.346], [10.311, 0.925, 23.294], [10.169, 8.544, 17.824], [10.214, 7.345, 19.637], [6.764, 3.197, 17.736], [3.307, 0.923, 23.296], [8.722, 0.853, 19.147], [6.807, 3.737, 23.34], [4.897, 0.853, 19.265], [4.964, 7.28, 17.671], [3.064, -0.272, 19.08], [3.307, 2.292, 21.821], [1.559, 6.134, 21.33], [5.06, 6.135, 21.33], [3.312, 8.981, 23.341], [8.593, 7.046, 17.492], [10.312, 6.176, 23.288], [8.37, 1.912, 17.56], [1.572, 7.59, 17.786], [1.559, 0.883, 21.339], [3.335, 2.202, 19.693], [3.319, 4.827, 19.412], [10.307, 2.295, 21.82], [5.093, 5.852, 19.194], [5.056, 0.884, 21.338], [6.812, 7.547, 21.812], [8.355, 4.632, 17.252], [5.062, -0.37, 22.921], [5.064, 8.663, 21.527], [5.086, 4.559, 17.552], [8.617, 5.759, 19.27], [1.559, 3.41, 21.528], [10.379, 3.269, 16.905], [3.049, 1.254, 13.878], [1.327, 6.339, 15.451], [3.725, 9.089, 16.066], [5.031, 1.049, 15.272], [9.698, 7.591, 12.327], [3.634, 3.356, 15.699], [10.301, 8.575, 15.927], [9.116, 6.059, 15.002], [9.624, 5.068, 12.528], [3.875, 0.116, 11.95], [3.415, 8.589, 17.997], [6.599, 6.215, 16.121], [8.635, 8.59, 14.254], [4.328, 4.071, 13.357], [1.776, 4.881, 17.43], [5.454, 9.673, 18.425], [5.209, 4.668, 15.162]]}, "run_times": ["melt and quench of 2 cells with the learned potential PET-MAD, 64 runs (162 atoms): 3,407 to 6,170 s each on 4 vCPUs (AMD EPYC).", "r²SCAN relaxation, 128 runs (162 atoms): 111 to 1,262 s each on 16 vCPUs (AMD EPYC, Intel Xeon).", "HSE06 single point, 4 runs (162 atoms): 439 to 702 s each on 16 vCPUs (AMD EPYC)."]}